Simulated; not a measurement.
{"formula": "C24H32CdN4O14S2", "space_group": "P-1", "property": "point defect", "of": {"defect": "C vacancy", "site_is_one_of": [["C", "2i", -0.003, 0.6878, 0.4476], ["C", "2i", 0.0606, 0.4421, 0.5309], ["C", "2i", 0.0761, 0.6862, 0.1087], ["C", "2i", 0.1137, 0.2023, 0.6102], ["C", "2i", 0.1755, 0.5646, 0.1553], ["C", "2i", 0.2358, 0.4577, 0.5709], ["C", "2i", 0.2872, 0.2207, 0.6482], ["C", "2i", 0.3483, 0.3487, 0.6287], ["C", "2i", 0.3871, 0.7819, 0.0304], ["C", "2i", 0.3921, 0.5527, 0.1378], ["C", "2i", 0.4985, 0.6636, 0.0728], ["C", "2i", 0.4814, 0.5725, 0.8144]]}, "method": {"name": "r²SCAN+rVV10 supercell at one k-point, searched from several starting structures in PBEsol, corrected for its size, and set against HSE06's band edges", "program": "VASP 6.6.1, with our DFT code for the band edges and the permittivity, and pydefect 0.10.1 for the correction"}, "notes": ["Only the nearest neighbours are listed, so longer bonds may be left out.", "The remaining notes are on the crystal's structure and ground state.", "The gap in r²SCAN+rVV10 is typically 20 to 30% too narrow, by our tests."], "caution": "Some of these results are doubtful; see the notes after them.", "structure": {"cell": {"a": 6.66, "b": 10.318, "c": 11.445, "alpha": 76.49, "beta": 74.61, "gamma": 81.12}, "sites": [["N", "2i", 0.1787, 0.7934, 0.0482], ["N", "2i", 0.4177, 0.3203, 0.2454], ["H", "2i", 0.0654, 0.1031, 0.625], ["H", "2i", 0.0921, 0.3002, 0.8783], ["H", "2i", 0.0677, 0.79, 0.6599], ["H", "2i", 0.085, 0.1379, 0.18], ["H", "2i", 0.0818, 0.483, 0.2043], ["H", "2i", 0.1132, 0.6821, 0.774], ["H", "2i", 0.1313, 0.7053, 0.4757], ["H", "2i", 0.2174, -0.0033, 0.1894], ["H", "2i", 0.2504, 0.9021, 0.4507], ["H", "2i", 0.2862, 0.5558, 0.5587], ["H", "2i", 0.2634, 0.3157, 0.2514], ["H", "2i", 0.2978, 0.9317, 0.5689], ["H", "2i", 0.333, 0.3433, 0.9445], ["H", "2i", 0.466, 0.8703, -0.0184], ["H", "2i", 0.4825, 0.3625, 0.6596], ["H", "2i", 0.5019, 0.2322, 0.2705], ["Cd", "1a", 0, 0, 0], ["C", "2i", -0.003, 0.6878, 0.4476], ["C", "2i", 0.0606, 0.4421, 0.5309], ["C", "2i", 0.0761, 0.6862, 0.1087], ["C", "2i", 0.1137, 0.2023, 0.6102], ["C", "2i", 0.1755, 0.5646, 0.1553], ["C", "2i", 0.2358, 0.4577, 0.5709], ["C", "2i", 0.2872, 0.2207, 0.6482], ["C", "2i", 0.3483, 0.3487, 0.6287], ["C", "2i", 0.3871, 0.7819, 0.0304], ["C", "2i", 0.3921, 0.5527, 0.1378], ["C", "2i", 0.4985, 0.6636, 0.0728], ["C", "2i", 0.4814, 0.5725, 0.8144], ["O", "2i", -0.0013, 0.739, 0.7413], ["O", "2i", 0.145, 0.0639, 0.1353], ["O", "2i", 0.2002, 0.8938, 0.5397], ["O", "2i", 0.3083, 0.0776, 0.8639], ["O", "2i", 0.2899, 0.5701, 0.8316], ["O", "2i", 0.4008, 0.9643, 0.6893], ["O", "2i", 0.3667, 0.8857, 0.29], ["S", "2i", 0.4164, 0.0835, 0.7333]], "relaxed_in": "r²SCAN+rVV10", "starting_structure": "a measured one from the Crystallography Open Database"}, "values": {"stable_charges": null, "transition_levels": null, "formation_energy_with_fermi_level_at_valence_band_top_eV": null, "formation_energy_with_fermi_level_in_mid_gap_eV": null}, "ground_state": {"method": "r²SCAN+rVV10", "program": "our DFT code", "energy_above_hull_meV_per_atom": 166, "magnetic_order": "none"}, "notes_on_the_results": {"notes": ["Charges from +2 to −2 were calculated, in a supercell of 154 atoms whose images lie 11.4 Å apart. There, at one mean-value k-point, away from Γ, VASP relaxed eleven defect structures with PBEsol, and then, with r²SCAN+rVV10, the best at each charge that the defect held. A relaxation stops, often at its first step in the second functional, once it is predicted to gain under 4 meV more in the first or 8 meV in the second, and that gain is counted. One that runs out of steps may have up to 50 meV left. The size correction (after Kumagai and Oba) uses a static permittivity of 3.8 to 6.0 by axis. Of the twelve sites that C has, only three were calculated.", "The band edges are HSE06's, by our DFT code, 3.9 eV apart. Aligned by the mean electrostatic potential, HSE06's valence-band top lies 0.35 eV below r²SCAN+rVV10's, and its conduction-band bottom 0.40 eV above r²SCAN+rVV10's, whose gap is 3.14 eV with the supercell's settings. Unless it is said below, a deep level stays put while those edges move, so its depth changes by that edge's shift.", "The defect's levels aren't settled, since at a charge of +2, +1, −1 and −2 a run didn't finish or didn't settle.", "The study goes on without counting those runs of the defect, so none of the numbers below is settled. That leaves no calculated state at a charge of +2, +1, −1 and −2, though one there may be stable. It may lie far lower, so any formation energy below may be far too high, and any charge beyond those that were calculated is a guess. The states that are counted give no level in the gap.", "At a charge of 0, one H atom nearby moves 1.8 Å, into the empty site, and then has 1 C at 1.10 Å, while one other H atom moves 1.7 Å, and 3 atoms have between them formed 1 C–H bond of 1.10 Å and 1 C–C bond of 1.52 Å.", "Formation energy, not settled: 0.90 eV with the Fermi level in mid-gap (0.90 eV at the valence-band top and 0.90 eV at the conduction-band bottom), with a chemical potential, counted from the element at 0 K, of 0.00 eV for C, in equilibrium with elemental C, solid H₂O from the Materials Project and solid (NH₄)₂CO₃·H₂O from OQMD. By these energies the crystal can't form from H₂, N₂ and O₂ at 1000 K and 1 bar (−0.71 eV for H, −1.03 eV for N and −1.10 eV for O), so, of the growths that its competing phases allow, the one that needs the least of those gases is taken, whether or not it is the best. These energies put the crystal 166 meV per atom above its competing phases of other formulas, so it is taken as level with them, which narrows the chemical potentials' range or fixes them.", "At a charge of +2, +1, −1 and −2 at least one starting structure didn't settle, or rearranged the whole cell, and is left out. It didn't settle on every site, so a lower one may have been missed.", "The remaining notes are on the crystal's structure and ground state.", "Its volume ends 8% smaller than in the measured structure from which it began. The calculation leaves out thermal and zero-point expansion."], "on_the_method": {"known_error": "This sort of defect wasn't checked systematically, but donors' levels deeper than 0.1 eV were 0.4 eV from measured ones on average, and anion vacancies' 0.6 eV; formation energies were 0.5 eV off for Schottky and Frenkel pairs, nearly all in halides, and a like calculation of neutral oxygen vacancies was 0.8 eV off."}}, "run_times": {"this_property": ["Our DFT code, r²SCAN single point, 2 runs (77 atoms): 12 s (18 k-points) and 28 s (60 k-points) on 16 vCPUs (AMD EPYC).", "Our DFT code, r²SCAN single point with band energies, 3 runs (77 atoms): from 23 s (18 k-points, bands at 22 k-points) to 36 s (18 k-points, bands at 62 k-points) on 16 vCPUs (AMD EPYC), summing to 83 s.", "Our DFT code, HSE06 single point with band energies (77 atoms, 12 k-points, bands at 2 k-points): 4.2 min on 32 vCPUs (AMD EPYC).", "Our DFT code, r²SCAN DFPT Γ-point phonons, permittivity and Born charges with their ground state (77 atoms, 18 k-points, further k-points of its own for the field's response): 5.0 min on 16 vCPUs (AMD EPYC).", "Its runs, timed or not, include those on the perfect crystal, and any on an element, but not those behind its hull of competing phases."]}}